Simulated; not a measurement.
{"formula": "CuGaAl4Se8", "space_group": "P-42m", "property": "surface energy and band edges", "of": {"face": "(1 0 3)", "termination": "half a plane of CuGa, with 2 Se at 0.32 Å beneath it as cut"}, "method": {"name": "r²SCAN on a slab", "program": "dft", "known_error": "In our r²SCAN tests on ten faces, ionisation energies were 0.8 eV too low on average and up to 1.7 (MgO and ZnO), and seven faces' affinities 0.4 eV off on average and up to 1.2; the surface energy is untested."}, "notes": ["The band edges given are the crystal's own.", "The surface stress is rough: in our test on one face of a metal, it went from 0.8 to 1.9 N/m with the mesh and the thickness.", "The cut leaves half of one plane on each side, and a face that ends in a whole plane can have very different values.", "The cut breaks 3.7 Al–Se (2.37 to 2.46 Å), 1.8 Cu–Se (2.42 Å) and 1.8 Ga–Se (2.43 Å) bonds per nm², for the two new faces together.", "The slab is bare and stoichiometric. A learned potential (PET-OMat) chose its cut and starting positions, from which r²SCAN relaxed it, with its middle held. A reconstruction may have been missed.", "The remaining notes are on the crystal's structure and ground state.", "r²SCAN puts Cu's and Ag's filled d levels too high, so such a compound's gap is typically 0.6 to 1.1 eV too narrow, and can close."], "caution": "Some of these results are doubtful; see the notes after them.", "values": {"surface_energy_J_per_m2": 0.61, "ionisation_energy_eV": 5.23, "electron_affinity_eV": 3.94, "work_function_eV": 5.25, "gap_at_face_eV": 0.0, "tensile_surface_stress_averaged_over_directions_N_per_m": 0.1, "outer_atoms_move_out_from_slab_middle_A": {"Cu": -0.99, "Ga": -0.16}}, "structure": {"cell": {"a": 5.458, "c": 11.204}, "sites": [["Cu", "1a", 0, 0, 0], ["Ga", "1b", 0.5, 0.5, 0.5], ["Al", "4m", 0, 0.5, 0.246], ["Se", "4n", 0.2366, 0.2366, 0.382], ["Se", "4n", 0.2573, 0.2573, 0.876]], "relaxed_in": "r²SCAN", "starting_structure": "a calculated one, made by putting other elements into a structure from the Materials Project or the Crystallography Open Database and relaxing it with the learned potential PET-OMat", "slab": {"atoms": 168, "thickness_A": 18.5, "surface_cell": {"a": 10.92, "b": 19.84, "gamma": 90.0}}}, "ground_state": {"method": "r²SCAN", "program": "dft", "energy_above_hull_meV_per_atom": 9, "magnetic_order": "none"}, "notes_on_the_results": {"notes": ["Relaxing moves Cu atoms by up to 1.2 Å, so the values are of a face that has rearranged, and may no longer end as it was cut.", "The face has states of its own at the Fermi level. Moments or a larger reconstruction could open a gap and lower the energy.", "HSE06 wasn't run on this slab, and so gives no band edges, but it gives the crystal a gap of 2.02 eV.", "Another cut of this face gives 0.58 J/m²."]}, "run_times": {"this_property": ["The learned potential PET-OMat, first guess at the structure, which DFT may not use (14 atoms): 7 s on 4 vCPUs (Intel Xeon).", "The learned potential PET-OMat, screening and relaxations of candidate slabs, 3 runs (at most 128 atoms): from 81 s (1 face) to 3.9 min (12 faces) on 16 vCPUs (Intel Xeon), summing to 7.3 min.", "r²SCAN relaxation in a fixed cell, 9 runs (cell with vacuum): from 42 s (28 atoms, 6 k-points, 6 steps) to 13 min (168 atoms, 8 k-points, 9 steps) on 16 vCPUs (Intel Xeon), summing to 34 min.", "r²SCAN single point, 6 runs: from 37 s (14 atoms, 40 k-points) to 87 s (14 atoms, 132 k-points) on 4 vCPUs (Intel Xeon), summing to 6.3 min.", "r²SCAN single point, 9 runs: from 26 s (56 atoms, 3 k-points, cell with vacuum) to 15 min (168 atoms, 15 k-points, cell with vacuum) on 16 vCPUs, summing to 33 min.", "r²SCAN single point with band energies, 4 runs (cell with vacuum): from 2.2 min (70 atoms, 8 k-points, bands at 18 k-points) to 30 min (168 atoms, 15 k-points, bands at 9 k-points) on 16 vCPUs (Intel Xeon), summing to 41 min.", "r²SCAN single point with band energies, 2 runs (14 atoms, bands at 1 k-point): 16 s (32 k-points) and 22 s (75 k-points) on 4 vCPUs (Intel Xeon).", "HSE06 single point with band energies (14 atoms, 75 k-points, bands at 2 k-points): 56 s on 16 vCPUs (Intel Xeon).", "HSE06 single point, 3 runs (cell with vacuum): from 70 s (28 atoms, 6 k-points) to 5.6 min (56 atoms, 3 k-points) on 16 vCPUs (Intel Xeon), summing to 8.7 min.", "Together these used 34 vCPU-hours.", "These runs were for 4 cuts of its faces together."]}}